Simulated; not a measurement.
{"formula": "Pd2InTe", "space_group": "P2_1/c", "property": "Bader charges", "method": {"name": "r²SCAN, with Bader's analysis of the density", "program": "our DFT code", "known_error": "In our tests on over 100 crystals, our DFT code's and VASP's mean charges of an element differed by 0.01 e in the median, and by about 0.3 e at most, in perchlorates, where our DFT code's match a calculation with all the electrons."}, "notes": ["Sites are numbered by element in the order of the structure's list, and are given only where an element's atoms differ by 0.05 e or more.", "A Bader charge is not an oxidation state: in a salt it's usually smaller, and in an alloy it also counts how the atoms share the space.", "Our own script averages the atoms' charges, and gives any maximum of the density on a bond between two like atoms of a non-metal or metalloid to those atoms.", "Electrons between the atoms, as in an electride, count as an atom's unless the density has a maximum there.", "The values leave out spin–orbit coupling."], "values": {"mean_charges_e": {"Pd": -0.37, "In": 0.67, "Te": 0.07}, "charges_of_unlike_sites_e": {"Pd1": -0.43, "Pd2": -0.31}, "mean_basin_volumes_Å3": {"Pd": 19.6, "In": 18.6, "Te": 26.2}}, "structure": {"cell": {"a": 8.663, "b": 6.623, "c": 5.913, "beta": 98.31}, "sites": [["Pd", "4e", 0.1377, 0.2013, 0.0141], ["Pd", "4e", 0.339, 0.7083, 0.5816], ["In", "4e", 0.1024, 0.6014, 0.8171], ["Te", "4e", 0.36, 0.0705, 0.7677]], "relaxed_in": "r²SCAN", "starting_structure": "a calculated one from the Alexandria database"}, "ground_state": {"method": "r²SCAN", "program": "our DFT code", "energy_above_hull_meV_per_atom": 9, "magnetic_order": "none"}, "run_times": {"this_property": ["Our DFT code, r²SCAN single point with Bader charges (16 atoms, 280 k-points): 58 s on 16 vCPUs (Intel Xeon)."]}}